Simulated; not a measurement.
{"formula": "Ge4Se3S", "space_group": "P-1", "property": "a dopant's or impurity's charge states, levels and formation energy", "of": {"defect": "interstitial H"}, "series": ["Guests between the atoms in Ge4Se3S (P-1)", "H between the atoms in different crystals"], "results": {"r²SCAN+rVV10": {"method": {"name": "r²SCAN+rVV10 supercell at one k-point, searched from several starting structures in PBEsol, corrected for its size, and set against HSE06's band edges, with the energies of the states that are stable or nearly so from a larger supercell of 144 atoms at four k-points", "program": "VASP 6.6.1 for the supercells and the alignment of the band edges, and our DFT code for the host's permittivities, gap in HSE06 and competing phases, with our own scripts for the search, the relaxations and the size correction", "known_error": "As it's run here, 10 levels of interstitial hydrogen were 0.07 eV from measured ones on average, or 25% of their mean depth, and mostly too deep. The tests of the method as it's run here weren't blind: the calculation, and our rules for which values count, were refined after results on those cases had been seen, though nothing was fitted to them. With earlier builds and no larger supercell, a blind test passed our mark on hydrogen in eight semiconductors, whose depths were 0.07 eV from measured ones on average (17% of the mean depth). Formation energies were checked only for 8 interstitial 3d metals in Si, and were 0.43 eV (16%) from measured ones on average, and mostly too low.", "formation_energies": "They are VASP's, all lowered by 0.01 eV, which is our DFT code's difference from it on single points at a charge of +1, each with its own elements. That is because VASP's PAW files here are lighter."}, "values": {"host_band_gap_in_HSE06_eV": 1.46, "stable_charges": [1, -1], "transition_levels": [{"charges": "+1/-1", "above_valence_band_eV": 0.87, "below_conduction_band_eV": 0.59}], "formation_energy_with_fermi_level_at_valence_band_top_eV": {"+1": 0.63, "-1": 2.37}, "formation_energy_with_fermi_level_in_mid_gap_eV": 1.36, "growth_for_these_energies": {"favours_the_defect": "most", "chemical_potentials_from_elements_at_0_K_eV": {"H": -0.71}, "in_equilibrium_with": ["H₂ gas at 1000 K and 1 bar"]}}, "bader_charges": {"method": "Bader's partition of r²SCAN+rVV10's density in our DFT code, on VASP's structures and spins, in units of e. They are usually much smaller than formal charges.", "by_the_cell's_charge": {"+1": {"guest": -0.26, "nearest_neighbours": [{"element": "Ge", "count": 1, "mean_charge": 1.1, "in_the_perfect_crystal": 0.69}]}, "−1": {"guest": -0.41, "nearest_neighbours": [{"element": "Ge", "count": 2, "mean_charge": 0.74, "in_the_perfect_crystal": 0.74}]}}}, "second_code": {"method": "Our DFT code repeated the stable states in r²SCAN+rVV10 as single points on VASP's structures and spins, with its own PAW files and its own energies of the elements. It then searched each for a lower electronic state, with the spin free and the atoms held. The structures, the band edges, any change in a larger supercell and any hydrogen-like estimate are taken from the first calculation, so those aren't checked.", "levels_above_valence_band": {"(+1/−1)": {"VASP_eV": 0.87, "dft_eV": 0.88, "difference_as_percent_of_the_gap": 0.8}}, "formation_energy_from_the_elements_in_mid_gap": {"VASP_eV": 0.66, "dft_eV": 0.65, "difference_as_percent": -0.9}, "search_by_charge": {"+1": "It found no state more than 0.05 eV lower.", "−1": "It found no state more than 0.05 eV lower."}}}, "HSE06": {"method": {"name": "HSE06 supercell at one k-point, with the atoms relaxed from where r²SCAN+rVV10 left them after a search in PBEsol, and corrected for its size, with r²SCAN+rVV10's changes of energy in a larger supercell of 144 atoms at four k-points", "program": "Our DFT code, after the semilocal runs in VASP 6.6.1, with our own scripts for the search, the relaxations and the size correction", "known_error": "As it's run here, 10 levels of interstitial hydrogen were 0.06 eV from measured ones on average, or 23% of their mean depth. The tests of the method as it's run here weren't blind: the calculation, and our rules for which values count, were refined after results on those cases had been seen, though nothing was fitted to them. With an earlier build of VASP, no larger supercell and the atoms held, a blind test passed our mark on hydrogen in eight semiconductors, whose depths were 0.09 eV from measured ones on average (20% of the mean depth)."}, "values": {"host_band_gap_eV": 1.46, "stable_charges": [1, -1], "transition_levels": [{"charges": "+1/-1", "above_valence_band_eV": 0.94, "below_conduction_band_eV": 0.53}]}}, "DD-RSH-CAM": {"method": {"name": "DD-RSH-CAM supercell at one k-point, with the atoms relaxed from where r²SCAN+rVV10 left them after a search in PBEsol, and corrected for its size, with r²SCAN+rVV10's changes of energy in a larger supercell of 144 atoms at four k-points", "program": "Our DFT code, after the semilocal runs in VASP 6.6.1, with our own scripts for the search, the relaxations and the size correction", "known_error": "As it's run here, 10 levels of interstitial hydrogen were 0.18 eV from measured ones on average, or 67% of their mean depth, and mostly too deep. We count that as a miss. The tests of the method as it's run here weren't blind: the calculation, and our rules for which values count, were refined after results on those cases had been seen, though nothing was fitted to them. With an earlier build of VASP, no larger supercell and the atoms held, a blind test passed our mark on hydrogen in eight semiconductors, whose depths were 0.13 eV from measured ones on average (29% of the mean depth)."}, "values": {"host_band_gap_eV": 1.41, "stable_charges": [1, -1], "transition_levels": [{"charges": "+1/-1", "above_valence_band_eV": 0.92, "below_conduction_band_eV": 0.49}]}}}, "agreement": "The functionals r²SCAN+rVV10, HSE06 and DD-RSH-CAM agree that this defect can turn positive (a donor level) or negative (an acceptor level), and that it is stable at a charge of +1 and −1. A level counts here however deep it is, and needn't dope the crystal. The one level that can be compared is (+1/−1): r²SCAN+rVV10, HSE06 and DD-RSH-CAM put it 60%, 64% and 65% of the way up their gaps, and differ by 5% of the gap. These results aren't independent: the hybrids start from r²SCAN+rVV10's structures and spins, or from each other's, and try no other charge, and r²SCAN+rVV10 takes HSE06's band edges.", "formation_energy_from_the_elements_in_mid_gap": {"about": "The guest comes from its element at 0 K, and any atom that it replaces returns to its own, so no compound limits their chemical potentials. The Fermi level is in the middle of HSE06's gap, and each method has its own lowest charge there. The elements have r²SCAN's structures and magnetic orders in each method, but for weak moments and moves worth under 0.05 eV, and any change that r²SCAN found in a larger supercell is added in each. Unless it's noted otherwise, the r²SCAN and rev-vdW-DF2 values are VASP's, shifted by our DFT code's difference from it on single points in r²SCAN. The HSE06 value comes from the same code and supercells as its levels, with no dispersion forces. The rev-vdW-DF2 value comes from single points in VASP on r²SCAN's structures and spins, at each charge within 0.5 eV of the lowest in r²SCAN. HSE06's and rev-vdW-DF2's formation energies haven't been checked against measurements.", "r²SCAN+rVV10": {"program": "VASP, shifted towards our DFT code", "charge": 1, "energy_eV": 0.65}, "HSE06": {"program": "our DFT code", "charge": 1, "energy_eV": 0.63, "by_charge_with_fermi_level_at_valence_band_top_eV": {"+1": -0.1, "−1": 1.78}}, "rev-vdW-DF2": {"program": "VASP, shifted towards our DFT code", "charge": 1, "energy_eV": 0.85}, "agreement": {"on_the_sign": "they agree", "spread_eV": 0.22, "spread_as_percent_of_the_mean_size": 31}}, "explaining_quantities": {"about": "These are for the first supercell, and the charges that came out stable, except those whose energy is only an estimate. Each functional relaxes from the last one's structure, and stops once it's predicted to gain under 8 meV more (16 in r²SCAN, after its first step), so distances may be a few hundredths of an Å off its own minimum, or still the last one's. One k-point can split bonds that should be equal, by as much as 6% for a soft centre in a narrow gap, and so a splitting of that size doesn't show a real distortion. A guest's move off its site may be false too. Orbitals are Kohn–Sham ones at the supercell's one k-point, which misses the band edges, and count from that functional's own valence-band top with no correction for the cell's charge, so they aren't transition levels. The nearest atoms needn't all be bonded.", "host_band_edges_on_r²SCAN+rVV10's_structure_with_the_mean_potentials_aligned": {"r²SCAN+rVV10": {"valence_band_top_eV": 0.0, "conduction_band_bottom_eV": 1.1}, "HSE06": {"valence_band_top_eV": -0.16, "conduction_band_bottom_eV": 1.3}}, "host_static_permittivity_in_r²SCAN_principal_values": [17.0, 17.6, 21.9], "r²SCAN+rVV10": {"moments_and_shares": "within VASP's atomic spheres", "by_charge": {"+1": {"nearest_atoms_Å": {"Ge": [1.55, 2.8, 2.82], "Se": [2.99]}, "largest_move_of_a_host_atom_Å": 0.59, "the_cell's_moment_μB": 0, "highest_filled_orbital": {"eV": -0.19, "percent_on_the_guest": 0}, "lowest_empty_orbital": {"eV": 1.19, "percent_on_the_guest": 0}}, "-1": {"nearest_atoms_Å": {"Ge": [1.72, 1.77], "S": [2.44], "Se": [2.69]}, "largest_move_of_a_host_atom_Å": 0.39, "the_cell's_moment_μB": 0, "highest_filled_orbital": {"eV": -0.11, "percent_on_the_guest": 0}, "lowest_empty_orbital": {"eV": 1.26, "percent_on_the_guest": 0}}}}, "HSE06": {"moments_and_shares": "Hirshfeld's and Voronoi's, in our DFT code", "by_charge": {"+1": {"nearest_atoms_Å": {"Ge": [1.51, 2.82, 2.86], "Se": [3.03]}, "largest_move_of_a_host_atom_Å": 0.57, "the_cell's_moment_μB": 0, "highest_filled_orbital": {"eV": -0.2, "percent_on_the_guest": 0}, "lowest_empty_orbital": {"eV": 1.56, "percent_on_the_guest": 1}}, "-1": {"nearest_atoms_Å": {"Ge": [1.75, 1.77], "S": [2.41], "Se": [2.72]}, "largest_move_of_a_host_atom_Å": 0.39, "the_cell's_moment_μB": 0, "highest_filled_orbital": {"eV": -0.11, "percent_on_the_guest": 0}, "lowest_empty_orbital": {"eV": 1.63, "percent_on_the_guest": 1}}}}, "DD-RSH-CAM": {"moments_and_shares": "Hirshfeld's and Voronoi's, in our DFT code", "by_charge": {"+1": {"nearest_atoms_Å": {"Ge": [1.51, 2.81, 2.85], "Se": [3.02]}, "largest_move_of_a_host_atom_Å": 0.58, "the_cell's_moment_μB": 0, "highest_filled_orbital": {"eV": -0.18, "percent_on_the_guest": 0}, "lowest_empty_orbital": {"eV": 1.52, "percent_on_the_guest": 1}}, "-1": {"nearest_atoms_Å": {"Ge": [1.75, 1.78], "S": [2.41], "Se": [2.72]}, "largest_move_of_a_host_atom_Å": 0.39, "the_cell's_moment_μB": 0, "highest_filled_orbital": {"eV": -0.1, "percent_on_the_guest": 0}, "lowest_empty_orbital": {"eV": 1.58, "percent_on_the_guest": 1}}}}}, "structure": {"host": {"relaxed_in": "r²SCAN+rVV10", "relaxed_by": "our DFT code", "cell": {"a": 5.879, "b": 5.879, "c": 11.485, "alpha": 101.76, "beta": 102.22, "gamma": 100.71}, "sites": [["Ge", "2i", 0.1277, 0.246, 0.1248], ["Ge", "2i", 0.2418, 0.616, 0.6208], ["Ge", "2i", 0.2437, 0.8702, 0.3798], ["Ge", "2i", 0.3627, 0.2547, 0.8678], ["Se", "2i", 0.2075, 0.697, 0.1512], ["Se", "2i", 0.2975, 0.8064, 0.8498], ["Se", "2i", 0.3033, 0.2989, 0.3545], ["S", "2i", 0.1889, 0.2112, 0.6502]], "starting_structure": "an ordered model of a disordered alloy, made by putting other elements into a structure from the Materials Project or the Crystallography Open Database and relaxing it with the learned potential PET-OMat"}, "defect_in_r²SCAN+rVV10": {"supercell_vectors_Å": [[-11.759, 0.017, -0.021], [3.539, -2.952, -10.849], [-3.71, -11.548, 0.007]], "the_16_nearest_atoms_from_the_guest_by_charge_Å": {"+1": [["Ge", -0.81, 0.63, 1.16], ["Ge", -0.92, -1.73, -2.0], ["Ge", 1.44, 1.23, -2.09], ["Se", 2.82, 0.03, 0.99], ["Se", 1.58, -1.32, -2.24], ["Se", 0.47, -2.84, 1.0], ["Se", -0.65, 2.99, 1.08], ["Se", -3.09, 0.02, 1.07], ["Se", -0.07, 0.03, 3.33], ["Se", -1.9, 1.53, -2.28], ["Ge", 1.93, 3.24, 0.82], ["Ge", -2.86, -2.55, 0.81], ["Ge", 3.0, -2.52, 0.79], ["Ge", -0.03, -2.58, 3.48], ["Ge", 2.51, 0.5, 3.5], ["Se", 3.96, 1.54, -2.27]], "-1": [["Ge", -1.55, -0.72, 0.14], ["Ge", 0.47, 1.7, 0.12], ["S", 1.87, -1.54, -0.3], ["Se", -2.05, 1.74, -0.17], ["Ge", 0.27, -0.15, 2.8], ["Se", -1.27, -1.28, -2.36], ["Se", 1.04, 1.46, -2.37], ["Ge", 1.27, -1.07, -2.63], ["Se", 0.31, -2.69, 3.0], ["S", 2.64, 0.22, 3.08], ["Ge", -2.38, 1.97, -2.71], ["Se", -0.77, -4.15, -0.18], ["Se", 3.98, 1.49, -0.17], ["Ge", 1.8, -3.9, 0.05], ["Ge", 4.24, -1.09, 0.01], ["Se", -0.8, 3.09, 3.0]]}}}, "notes": {"on all the methods": ["Charges from +1 to −1 were calculated, in a supercell of 64 atoms whose images lie 11.8 Å apart. There, at one mean-value k-point, away from Γ, VASP relaxed 95 defect structures with PBEsol, and then, with r²SCAN+rVV10, the best at each charge that the defect held. A relaxation stops, often at its first step in the second functional, once it is predicted to gain under 4 meV more in the first or 8 meV in the second (16 after its first step), and that gain is counted. One that runs out of steps may have up to 50 meV left. The size correction (after Kumagai and Oba) uses a static permittivity of 17 to 22 by axis. Of the structures in PBEsol, 48 began from random places, at charges of +1 and −1, and eight of these came to no usable end. An earlier best structure at each such charge was also relaxed further in PBEsol, towards a tolerance of 0.2 meV. Where PBEsol left other forms near the best there, the lowest few were relaxed in r²SCAN+rVV10 too. Last, two in PBEsol began from the best structure of a nearby charge. That stage, with its finds carried to nearby charges, lowered the first supercell's own state by 0.18 eV at +1. Since the first supercell's size can decide between close structures, one more of them, at a charge of +1, was relaxed in r²SCAN+rVV10 in a larger one too. No clearly lower state came of that.", "Only its likeliest places and some random ones were calculated, so a lower one may have been missed.", "Only the nearest neighbours are listed, so longer bonds may be left out.", "Every value leaves out spin–orbit coupling, which in r²SCAN+rVV10 hardly changes the host's gap.", "The host was relaxed with its symmetry kept. On a coarser k-mesh that both codes took, VASP's gap with the supercell's PAW files differs from our DFT code's in HSE06 by −0.006 eV (−0.4%), and in DD-RSH-CAM by +0.026 eV (+1.8%).", "DD-RSH-CAM's share of exact exchange comes from the electronic permittivity in r²SCAN, and wasn't made self-consistent. Fitted to the screening in the random-phase approximation on r²SCAN's bands, its inverse range is 1.24 Å⁻¹.", "The search can still miss a lower structure. In 91 settled defects of a random sample, twelve further random starting structures at each charge that they held lowered the least energy at some Fermi level by over 0.1 eV in 11, in r²SCAN's first supercell. The median of those falls was 0.4 eV (17% of the gap), and the largest 1.9 eV. Counting unstable charges too, 27 of 424 states fell by over 0.1 eV. This record's search had one more round than was tested there, and how often that still misses a structure wasn't measured.", "At a charge of +1, the search's last stage replaced its earlier state, for a gain of under 0.5 eV. That earlier state could still be the lower in a larger supercell or a hybrid.", "To scale any error here, 0.1 eV is 6.9% of this crystal's gap in HSE06. The tests and other runs of ours that the methods' notes cite mostly used earlier builds of the programs."], "on r²SCAN+rVV10": ["Aligned by the mean electrostatic potential, HSE06's valence-band top lies 0.16 eV below r²SCAN+rVV10's, and its conduction-band bottom 0.19 eV above r²SCAN+rVV10's, whose gap is 1.10 eV with the supercell's settings. Unless it is said below, a deep level stays put while those edges move, so its depth changes by that edge's shift.", "With r²SCAN+rVV10, VASP also relaxed the states that are stable or nearly so in a larger supercell, of 144 atoms whose images lie 15.6 Å apart, and corrected them likewise. That changed their energies by 0.00 eV at +1 and −0.02 eV at −1. In that cell they and the perfect crystal were last relaxed with four k-points in place of one, which by itself changed their energies by up to 0.01 eV. The results include those changes, while the structures are the first cell's. Any other charge takes the change of the nearest one that was repeated. Counting from the valence-band top, the first cell alone gave (+1/−1) at 0.87 eV.", "The level (+1/−1) takes more than one electron at once (negative U), and there the charge 0 lies 0.58 eV higher by a hydrogen-like estimate.", "At a charge of +1, it has 1 Ge at 1.55 Å. At a charge of −1, it has 2 Ge at 1.72 to 1.77 Å.", "H₂ is taken as no richer than at 1000 K and 1 bar, and all else is at 0 K. ", "The chemical potentials rest on energies at 0 K in r²SCAN+rVV10, by our DFT code, of the elements, the host and any competing phases, each relaxed within its symmetry and searched for lower magnetic states in small cells. Those phases were picked from lists of known and predicted crystals by earlier calculations and learned potentials' estimates, so one may have been missed. Unmeasured cells that seem to be only the host with a little of the guest weren't counted."], "on HSE06": ["Our DFT code then relaxed the perfect cell and two of the defect's structures in HSE06, on the same lattice but without dispersion forces. The perfect cell's atoms moved by up to 0.02 Å, which gained 0.02 eV, and the defect's structures were given the same moves beforehand. The valence-band top and the gap of 1.47 eV are HSE06's by our DFT code for the crystal's own cell, whose atoms were relaxed likewise, but on a k-mesh and with its symmetry kept. That widened the gap by 0.01 eV.", "At each structure's end our DFT code searched for a lower electronic state, with the net spin free. The atoms were held in that search, so it can miss a state that is lower only once they have moved. For the states that count it found none more than 0.03 eV lower.", "With r²SCAN+rVV10, VASP also relaxed the states that are stable or nearly so in a larger supercell, of 144 atoms whose images lie 15.6 Å apart, and corrected them likewise. That changed their energies by 0.00 eV at +1 and −0.02 eV at −1. In that cell they and the perfect crystal were last relaxed with four k-points in place of one, which by itself changed their energies by up to 0.01 eV. HSE06 wasn't run in that cell, and its energies at those charges are given the same changes. Any other charge takes the change of the nearest one that was repeated.", "As the Fermi level rises through the gap, the defect's charge goes from +1 to −1. (+1/−1) lies 0.94 eV above the valence-band top and 0.53 eV below the conduction-band bottom. It takes more than one electron at once (negative U), and there the charge 0 lies 0.51 eV higher by a hydrogen-like estimate.", "Counting from the valence-band top, the study from r²SCAN+rVV10's energies, in HSE06's gap of 1.46 eV on r²SCAN's structure, has (+1/−1) at 0.87 eV.", "At a charge of +1, it has 1 Ge at 1.51 Å. At a charge of −1, it has 2 Ge at 1.75 to 1.77 Å.", "The defect's own relaxation in HSE06 gained 0.03 eV at +1 and 0.03 eV at −1.", "From H₂ gas at 1000 K and 1 bar, whatever else that would form, H⁺ costs 0.61 eV with the Fermi level at the valence-band top."], "on DD-RSH-CAM": ["Our DFT code then relaxed the perfect cell and two of the defect's structures in DD-RSH-CAM, on the same lattice but without dispersion forces. The perfect cell's atoms moved by up to 0.02 Å, which gained 0.01 eV, and the defect's structures were given the same moves beforehand. The valence-band top and the gap of 1.41 eV are DD-RSH-CAM's by our DFT code for the crystal's own cell, whose atoms were relaxed likewise, but on a k-mesh and with its symmetry kept. That hardly changed the gap. DD-RSH-CAM's share of exact exchange falls from 100% at short range to 8% at long range, which is the inverse of the crystal's electronic permittivity, and is half way between at 0.4 Å.", "At each structure's end our DFT code searched for a lower electronic state, with the net spin free. The atoms were held in that search, so it can miss a state that is lower only once they have moved. For the states that count it found none more than 0.03 eV lower.", "With r²SCAN+rVV10, VASP also relaxed the states that are stable or nearly so in a larger supercell, of 144 atoms whose images lie 15.6 Å apart, and corrected them likewise. That changed their energies by 0.00 eV at +1 and −0.02 eV at −1. In that cell they and the perfect crystal were last relaxed with four k-points in place of one, which by itself changed their energies by up to 0.01 eV. DD-RSH-CAM wasn't run in that cell, and its energies at those charges are given the same changes. Any other charge takes the change of the nearest one that was repeated.", "As the Fermi level rises through the gap, the defect's charge goes from +1 to −1. (+1/−1) lies 0.92 eV above the valence-band top and 0.49 eV below the conduction-band bottom. It takes more than one electron at once (negative U), and there the charge 0 lies 0.48 eV higher by a hydrogen-like estimate.", "Counting from the valence-band top, the study from r²SCAN+rVV10's energies, in HSE06's gap of 1.5 eV, has (+1/−1) at 0.87 eV. That puts (+1/−1) 0.59 eV below HSE06's conduction-band bottom.", "At a charge of +1, it has 1 Ge at 1.51 Å. At a charge of −1, it has 2 Ge at 1.75 to 1.78 Å.", "The defect's own relaxation in DD-RSH-CAM gained 0.02 eV at +1 and 0.02 eV at −1.", "From H₂ gas at 1000 K and 1 bar, whatever else that would form, H⁺ costs 0.63 eV with the Fermi level at the valence-band top."]}, "run_times": ["HSE06 single point, with a search for lower states, in our DFT code (64 atoms): 686 s on 8 vCPUs (Intel Xeon).", "HSE06 relaxation, with a search for lower states, in our DFT code, 3 runs (64 to 65 atoms): 407 to 2,067 s each on 8 vCPUs (AMD EPYC, Intel Xeon).", "HSE06 band edges of the host in our DFT code, 2 runs (16 atoms): 36 to 104 s each on 16 vCPUs (AMD EPYC, Intel Xeon).", "HSE06 relaxation of the host's own cell in our DFT code (16 atoms): 236 s on 8 vCPUs (Intel Xeon).", "DD-RSH-CAM single point, with a search for lower states, in our DFT code (64 atoms): 1,952 s on 8 vCPUs (Intel Xeon).", "DD-RSH-CAM relaxation, with a search for lower states, in our DFT code, 3 runs (64 to 65 atoms): 1,190 to 2,469 s each on 8 vCPUs (Intel Xeon).", "DD-RSH-CAM band edges of the host in our DFT code, 2 runs (16 atoms): 76 to 142 s each on 16 vCPUs (AMD EPYC, Intel Xeon).", "DD-RSH-CAM relaxation of the host's own cell in our DFT code (16 atoms): 495 s on 8 vCPUs (Intel Xeon).", "HSE06 single point of a reference in our DFT code (2 atoms): 5 s on 8 vCPUs (AMD EPYC).", "DD-RSH-CAM single point of a reference in our DFT code (2 atoms): 8 s on 8 vCPUs (Intel Xeon).", "r²SCAN+rVV10 single point, with a search for lower states, in our DFT code, 3 runs (64 to 65 atoms): 93 to 126 s each on 8 vCPUs (AMD EPYC, Intel Xeon).", "r²SCAN+rVV10 single point of a reference in our DFT code (2 atoms): 4 s on 8 vCPUs (AMD EPYC)."]}